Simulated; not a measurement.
{"formula": "GaN", "space_group": "F-43m", "property": "point defect", "of": {"defect": "O on N's site"}, "method": {"name": "HSE06 supercell at one k-point, with the atoms held where r²SCAN left them after a search in PBEsol, and corrected for its size", "program": "VASP 6.6.1, with our DFT code for the band gap and the permittivities, and pydefect 0.10.1 for the correction", "known_error": "Twenty donors' levels were 0.13 eV from measured ones on average, but the eight deeper than 0.1 eV were 0.3 off and the worst 1.2."}, "notes": ["Charges from +1 to −1 were calculated, in a supercell of 54 atoms whose images lie 9.5 Å apart. There, at one mean-value k-point, away from Γ, VASP relaxed seven defect structures with PBEsol, and then, with r²SCAN, the best at each charge that the defect held. A relaxation stops, often at its first step in the second functional, once it is predicted to gain under 4 meV more in the first or 8 meV in the second, and that gain is counted. One that runs out of steps may have up to 50 meV left. The size correction (after Kumagai and Oba) uses a static permittivity of 9.9.", "A DX centre isn't ruled out, since the search has missed that deep state of charge −1 in other such donors. Only the nearest neighbours are listed, so longer bonds may be left out.", "The remaining notes are on the crystal's structure and ground state.", "The gap in r²SCAN is typically 20 to 30% too narrow, by our tests."], "caution": "Some of these results are doubtful; see the notes after them.", "values": {"host_band_gap_eV": 3.0, "stable_charges": [1, 0], "transition_levels": [{"charges": "+1/0", "above_valence_band_eV": 2.98, "below_conduction_band_eV": 0.03, "kind": "shallow donor"}]}, "measured": ["Measured on GaN (P63mc): defect level below the conduction band 33.2 meV (for O, donor, N site, residual impurity, freestanding GaN substrate, magneto-optics and two-electron photoluminescence).", "Measured on GaN (P63mc): defect level below the conduction band 32.6 meV (for O, donor, tentative impurity identification, optical measurements).", "Measured on GaN (wurtzite, P63mc): defect level below the conduction band 32.3 meV, or 0.0323 eV (single crystal, for O, 4.2 K, donor, O on N site, from fit to magnetic-field splitting, two-electron satellite magnetoluminescence).", "Measured on GaN (wurtzite, P63mc): defect level below the conduction band 32.3 meV (single crystal, for O, 4.2 K, neutral donor binding energy, O on N site, from hydrogenic fit to measured excitations, two-electron satellite magneto-luminescence).", "Measured on GaN (P63mc): defect level below the conduction band 30 meV (for O, donor)."], "structure": {"cell": {"a": 4.498}, "sites": [["Ga", "4a", 0, 0, 0], ["N", "4c", 0.25, 0.25, 0.25]], "relaxed_in": "r²SCAN", "starting_structure": "a calculated one from the Open Quantum Materials Database"}, "ground_state": {"method": "r²SCAN", "program": "our DFT code", "energy_above_hull_meV_per_atom": 7, "magnetic_order": "none"}, "repeats": [{"of": "the study of a defect in HSE06", "report": ["Our DFT code repeated one HSE06 run for each charge that counts, on the structure that was picked from VASP's runs, with its own PAW files. Counting from the valence-band top, it has (+1/0) shallow, about 0.025 eV from the conduction-band bottom by a hydrogen-like model (shallow, about 0.025 eV from the conduction-band bottom by a hydrogen-like model). VASP's values are in brackets. Any hydrogen-like estimate comes from our DFT code's own mass. The gap, the step from the supercell's k-point to the true valence-band top and the permittivity weren't repeated. Our DFT code's orbitals weren't examined, so VASP's runs decide which states count. A shallow level is a hydrogen-like estimate, and the search for a deeper state wasn't repeated.", "VASP finds no acceptor level, and the states that our DFT code repeated give none."], "run_times": {"this_calculation": ["Our DFT code, HSE06 single point, 3 runs (54 atoms, 1 k-point): from 24 s (charged cell) to 52 s (spin-polarised) on 16 vCPUs (AMD EPYC), summing to 1.8 min.", "pydefect, finite-size charge corrections: 3 s on 4 vCPUs (Intel Xeon).", "Our DFT code, r²SCAN single point with band energies (2 atoms, 9×9×9 k-mesh, bands at 26 k-points): 4 s on 4 vCPUs (AMD EPYC).", "Together these used 29 vCPU-minutes."]}}], "notes_on_the_results": {"notes": ["VASP then ran HSE06 on two of the defect's structures and on the perfect cell, with the atoms held. Those are the states that were stable in r²SCAN or might become so, and the hybrid hasn't tested any other charge. The valence-band top is the perfect cell's highest level, moved by r²SCAN's step from its k-point to the true top, and the gap of 3.0 eV is HSE06's by our DFT code.", "As the Fermi level rises through the gap, the defect's charge goes from +1 to 0. (+1/0) is shallow: no deeper state of its electron was found, and a hydrogen-like model with a calculated band mass of 0.18 free-electron masses binds it by roughly 0.025 eV. No negative state was found to be stable in the gap.", "Counting from the valence-band top, the study from r²SCAN's energies, in the same gap, has (+1/0) shallow, about 0.025 eV from the conduction-band bottom by a hydrogen-like model.", "At a charge of +1, it has 4 Ga at 2.02 Å, where N had 4 Ga at 1.95 Å.", "A shallow level's depth isn't the hybrid's own, since the model takes its mass and permittivity from the study in r²SCAN. HSE06 often makes so wide a gap too narrow, by a few tenths of an eV or, in the widest, by over 2 eV, so levels may lie further from one edge or both than is given, and one just inside the true gap may be missed.", "The remaining notes are on the crystal's structure and ground state.", "The crystal lies 7 meV per atom above another structure of this formula, one from the Materials Project in space group P6_3mc."]}, "run_times": {"this_property": ["Our DFT code, r²SCAN single point (2 atoms, 7×7×7 k-mesh): 3 s on 4 vCPUs (Intel Xeon 6975P-C).", "Our DFT code, HSE06 single point (2 atoms, 7×7×7 k-mesh): 2 s on 16 vCPUs (AMD EPYC).", "Our DFT code, r²SCAN single point with band energies (2 atoms, 9×9×9 k-mesh, bands at 4 k-points): 5 s on 4 vCPUs (AMD EPYC).", "Our DFT code, r²SCAN DFPT Γ-point phonons, permittivity and Born charges with their ground state (2 atoms, 9×9×9 k-mesh, 9×9×9 k-mesh for the density and further k-points of its own for the field's response): 14 s on 4 vCPUs (Intel Xeon Platinum 8124M).", "pydefect, finite-size charge corrections, 8 runs: 2 s each on 4 vCPUs (AMD EPYC), summing to 16 s.", "Its runs, timed or not, include those on the perfect crystal, and the semilocal search for the defect's structures."]}}